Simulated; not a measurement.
{"formula": "Ba2GaAsN", "space_group": "P2_1/m", "property": "Bader charges", "method": {"name": "r²SCAN+rVV10, with Bader's analysis of the density", "program": "our DFT code", "known_error": "In our tests on over 100 crystals, our DFT code's and VASP's mean charges of an element differed by 0.01 e in the median, and by about 0.3 e at most, in perchlorates, where our DFT code's match a calculation with all the electrons."}, "notes": ["Sites are numbered by element in the order of the structure's list, and are given only where an element's atoms differ by 0.05 e or more.", "A Bader charge is not an oxidation state: in a salt it's usually smaller, and in an alloy it also counts how the atoms share the space.", "Our own script averages the atoms' charges, and gives any maximum of the density on a bond between two like atoms of a non-metal or metalloid to those atoms.", "Electrons between the atoms, as in an electride, count as an atom's unless the density has a maximum there."], "structure": {"cell": {"a": 7.047, "b": 4.096, "c": 9.645, "beta": 111.15}, "sites": [["Ba", "2e", 0.1955, 0.25, 0.3793], ["Ba", "2e", 0.2145, 0.25, 0.9722], ["Ga", "2e", 0.5332, 0.25, 0.7344], ["As", "2e", 0.6776, 0.25, 0.2922], ["N", "2e", 0.816, 0.25, 0.8371]], "relaxed_in": "r²SCAN+rVV10", "starting_structure": "a calculated one from the Alexandria database"}, "values": {"mean_charges_e": {"Ba": 1.27, "Ga": 0.41, "As": -1.26, "N": -1.69}, "charges_of_unlike_sites_e": {"Ba1": 1.24, "Ba2": 1.3}, "mean_basin_volumes_Å3": {"Ba": 28.3, "Ga": 18.7, "As": 36.4, "N": 18.1}}, "ground_state": {"method": "r²SCAN+rVV10", "program": "our DFT code", "energy_above_hull_meV_per_atom": 100, "magnetic_order": "none"}, "run_times": {"this_property": ["Our DFT code, r²SCAN+rVV10 single point with Bader charges (10 atoms, 324 k-points): 20 s on 16 vCPUs (AMD EPYC)."]}}